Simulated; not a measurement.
{"formula": "CuS", "space_group": "P6_3/mmc", "property": "a first look at the phonon spectrum and its stability", "method": {"name": "harmonic phonons in a learned potential, starting from the crystal as relaxed in r²SCAN", "program": "the learned potential PET-OMAD", "settings": {"potential": "PET-OMAD"}, "run_in": "PET-OMAD", "by_quantity": ["highest phonon at Γ without LO–TO splitting: PET-OMAD, harmonic, on a structure that the potential relaxed and DFT didn't"], "in_general": "The potential, and not DFT, relaxes the crystal. Force constants come from moving each atom in a supercell. A potential has no electric fields or spins, so the LO–TO splitting is missing. In PET-MAD, 14 of 217 non-magnetic crystals known at room temperature have imaginary modes, and nine in ten of the stable ones' entropies lie within 8% of measured ones (CRC Handbook; Robie and Hemingway, 1995). The potential gives the forces, and no DFT is run. Our own scripts relax the crystal, and find the force constants and frequencies at the calculated wavevectors. phonopy interpolates, and the scripts sum over its modes."}, "notes": ["Dispersion: every mode's frequency in cm⁻¹ along three lines from Γ, in the reciprocal axes of the conventional cell, up to the wave that doubles the primitive cell. A point with * is interpolated. On a superlattice under 10 Å across, a low mode with * can be off by half or more, as one was in HfVGe."], "caution": "Some of these results are doubtful; see the notes after them.", "values": {"has_no_imaginary_phonon_by_a_learned_potential": false, "lowest_optical_phonon_at_Γ_(negative_if_imaginary)_by_a_learned_potential_in_cm⁻¹": -41, "highest_phonon_at_Γ_without_the_LO_shift_by_a_learned_potential_in_cm⁻¹": 444, "lowest_phonon_among_the_waves_that_double_the_cell_(negative_if_imaginary)_by_a_learned_potential_in_cm⁻¹": -39, "most_imaginary_phonon_(negative_or_0_if_there_is_none)_by_a_learned_potential_in_cm⁻¹": -41, "top_of_the_phonon_spectrum_by_a_learned_potential_in_cm⁻¹": 444, "mean_phonon_frequency_by_a_learned_potential_in_cm⁻¹": null, "ratio_of_the_lowest_phonon_gap's_upper_edge_to_its_lower_(1_if_there_is_no_gap)_by_a_learned_potential": null, "zero-point_energy_by_a_learned_potential_in_meV_per_atom": null, "vibrational_entropy_at_298_K_by_a_learned_potential_in_J/(K·mol_of_atoms)": null, "harmonic_heat_capacity_at_298_K_by_a_learned_potential_in_J/(K·mol_of_atoms)": null}, "structure": {"cell": {"a": 3.771, "c": 16.34}, "sites": [["Cu", "2c", "1/3", "2/3", 0.25], ["Cu", "4f", "1/3", "2/3", 0.6071], ["S", "2d", "1/3", "2/3", 0.75], ["S", "4e", 0, 0, 0.0643]], "relaxed_in": "r²SCAN", "starting_structure": "a measured one from the Crystallography Open Database"}, "notes_on_the_results": {"notes": ["Harmonic phonons in the learned potential PET-OMAD, which learned PBEsol, from moving each atom in a supercell at least 7 Å across. The potential itself relaxed the crystal, to 16.32 Å³ per atom, and every value here is for that structure, which DFT didn't relax.", "Stability: there are imaginary modes at 2 of the 4 wavevectors that were calculated. The lowest mode is 41i cm⁻¹ at Γ. It has 69% of its kinetic energy on Cu and 31% on S, and moves the atoms mostly perpendicular to c. So in this potential the crystal would distort at 0 K. A potential can invent such a mode, and only DFT can settle it.", "At Γ the optical modes are at 41i (×2), 39i, 38i (×2), 38i, 14 (×2), 63 (×2), 64 (×2), 106, 121, 153, 206, 214, 246 (×2), 246 (×2), 265 (×2), 265 (×2), 275, 287, 363 (×2), 363 (×2), 441 and 444 cm⁻¹. No mode elsewhere is higher.", "On the zone's boundary, where a wave doubles the cell, the lowest mode at each point is 39i cm⁻¹ at A, 4 cm⁻¹ at M and 4 cm⁻¹ at L.", "The following don't count as values, since they need every mode to be real. With every imaginary mode, which is 5.1% of all, taken as a real one of the same size, the sums over the zone give a mean frequency of 199 cm⁻¹, a zero-point energy of 37.0 meV per atom, and at 298 K an entropy of 35.3 and a heat capacity of 22.6 J/(K·mol of atoms). The lowest gap in the spectrum runs from 214 to 246 cm⁻¹.", "Along (ζ, 0, 0), ζ = 0: 41i (×2), 39i, 38i (×2), 38i, 0 (×3), 14 (×2), 63 (×2), 64 (×2), 106, 121, 153, 206, 214, 246 (×2), 246 (×2), 265 (×2), 265 (×2), 275, 287, 363 (×4), 441, 444; ζ = 1/4*: 27i, 26i, 24i, 23i, 43, 43, 46, 72, 73, 82, 91, 98, 109, 117, 127, 138, 144, 151, 203, 208, 256 (×2), 267, 268, 274, 276, 276, 279, 297, 298, 363, 363, 374 (×2), 438, 439; ζ = 1/2: 4, 5, 8, 20, 60, 62, 72, 77, 78, 97, 99, 107, 135, 136, 140, 147, 203, 203, 204, 206, 266, 266, 270, 271, 287, 287, 295, 295, 331, 332, 359, 361, 385, 385, 435, 436.", "Along (ζ, ζ, 0), ζ = 0: as above; ζ = 1/3*: 18 (×2), 74, 74, 82 (×2), 91 (×2), 92, 96, 103 (×2), 138, 139, 142 (×2), 204, 204, 214 (×2), 269 (×2), 282 (×2), 282 (×2), 315 (×2), 316 (×2), 344 (×2), 395, 398, 434, 436; ζ = 1/2: 4, 5, 8, 20, 60, 62, 72, 77, 78, 97, 99, 107, 135, 136, 140, 147, 203, 203, 204, 206, 266, 266, 270, 271, 287, 287, 295, 295, 331, 332, 359, 361, 385, 385, 435, 436.", "Along (0, 0, ζ), ζ = 0: as above; ζ = 1/4*: 40i (×2), 39i (×2), 38i, 38i, 4 (×2), 12 (×2), 31, 63 (×2), 64 (×2), 89, 132, 151, 207, 213, 246 (×2), 246 (×2), 265 (×2), 265 (×2), 277, 286, 363 (×4), 441, 443; ζ = 1/2: 39i (×4), 38i (×2), 9 (×4), 62 (×2), 63 (×4), 144 (×2), 210 (×2), 246 (×4), 265 (×4), 281 (×2), 363 (×4), 442 (×2)."], "on_the_method": {"caveats": ["Stability: there are imaginary modes at 2 of the 4 wavevectors that were calculated.", "The following don't count as values, since they need every mode to be real. With every imaginary mode, which is 5.1% of all, taken as a real one of the same size, the sums over the zone give a mean frequency of 199 cm⁻¹, a zero-point energy of 37.0 meV per atom, and at 298 K an entropy of 35.3 and a heat capacity of 22.6 J/(K·mol of atoms)."]}}, "run_times": {"this_calculation": ["The learned potential PET-OMAD, relaxation, and finite-displacement phonons in a supercell (96 atoms, 72 displacements): 22 s on 4 vCPUs (Intel Xeon).", "phonopy, phonon spectrum and thermal properties from given force constants (12 atoms): 1 s on 4 vCPUs (AMD EPYC).", "phonopy, phonon dispersion from given force constants (12 atoms): 1 s on 4 vCPUs (AMD EPYC).", "Together these used 96 vCPU-seconds."]}}